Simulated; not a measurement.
{"material": "amorphous C₆₅B₂₉N₆ at 2.743 g/cm³", "nominal_atomic_percent": {"B": 29.0, "C": 65.0, "N": 6.0}, "how_its_cells_were_made": "Learned potentials (NEPs) cooled 6 melts of about 100 atoms (starting temperature 4000 to 4500 K) at 8.9 to 39 K/ps, at the stated density. Of several coolings of each, the amorphous one of lowest energy was annealed by the learned potential PET-MAD. The amorphous ones were 6 from NEP89. VASP, in r²SCAN+rVV10 without spin, then relaxed each glass's atoms at 0 K. Springs hindered gas molecules from forming while it was hot. The density is an input. So fast a quench leaves far more dangling bonds than a real film has, and the composition may really crystallise or unmix.", "cell": "Number 2 of 6. One cell's values scatter about the glass's.", "atoms_in_the_cell": {"B": 30, "C": 67, "N": 6}, "structure": {"method": "A learned potential's quench, last relaxed in r²SCAN+rVV10 by our DFT code.", "cubic_cell_side_angstrom": 9.022, "positions_angstrom": {"B": [[6.32, 5.54, 5.0], [6.77, 8.2, 6.56], [0.25, 7.94, 5.07], [4.51, 2.06, 7.96], [3.83, 7.03, 8.29], [7.54, 6.25, 7.33], [3.24, 8.42, 7.22], [5.22, 0.8, 6.23], [7.54, 1.79, 2.71], [8.72, 5.69, 5.2], [0.19, 3.4, 1.53], [1.28, 1.17, 1.71], [4.37, 1.9, 0.81], [6.66, 6.63, 0.37], [5.23, 6.99, 1.36], [8.02, 3.52, 6.85], [6.58, 3.79, 1.6], [6.12, 5.56, 1.62], [3.32, 0.0, 0.9], [5.7, 4.69, 8.57], [3.45, 5.31, 5.11], [1.21, 6.38, 6.9], [1.55, 8.18, 2.66], [7.54, 0.82, 5.2], [7.97, 5.46, 1.28], [1.13, 5.16, 9.01], [6.97, 1.27, 7.8], [1.85, 0.94, 8.36], [0.41, 1.12, 4.5], [2.62, 3.05, 2.45]], "C": [[6.68, 3.21, 5.99], [6.52, 3.46, 0.03], [0.5, 3.18, 6.4], [1.84, 5.13, 7.6], [5.56, 3.36, 3.8], [3.08, 6.44, 3.92], [4.28, 0.51, 7.75], [7.51, 7.98, 0.02], [1.09, 6.81, 1.97], [4.41, 7.91, 0.47], [0.39, 1.27, 8.77], [5.89, 6.84, 3.92], [7.91, 7.74, 2.38], [7.98, 8.46, 5.63], [3.78, 5.9, 2.78], [4.1, 4.43, 8.36], [6.08, 0.02, 2.94], [6.73, 3.9, 4.48], [5.86, 2.15, 8.77], [4.5, 1.36, 4.83], [3.34, 5.57, 7.78], [6.65, 8.71, 8.07], [5.22, 0.3, 3.94], [1.35, 4.6, 4.01], [3.32, 1.24, 8.78], [7.95, 3.9, 3.68], [6.69, 0.75, 1.83], [7.92, 3.25, 2.37], [5.31, 8.93, 8.74], [5.18, 3.65, 6.16], [3.13, 0.99, 5.08], [4.27, 7.37, 6.76], [5.35, 3.39, 2.48], [8.74, 6.61, 2.02], [5.06, 5.13, 5.87], [2.61, 8.79, 4.57], [0.01, 0.63, 0.95], [4.61, 2.95, 4.83], [5.16, 6.2, 2.74], [1.86, 5.87, 1.2], [5.66, 1.04, 0.77], [2.84, 3.19, 6.34], [8.99, 4.69, 4.11], [1.17, 8.77, 4.11], [1.96, 5.79, 4.64], [0.8, 7.56, 7.75], [3.32, 3.73, 4.85], [2.34, 3.61, 3.8], [4.07, 3.13, 1.71], [4.12, 3.31, 7.22], [7.85, 8.82, 1.28], [1.85, 8.52, 7.81], [3.83, 4.35, 0.82], [3.12, 5.4, 1.56], [8.86, 4.44, 0.36], [4.98, 7.96, 4.58], [4.08, 5.94, 6.5], [1.65, 3.85, 6.84], [3.51, 7.76, 4.36], [0.96, 1.99, 5.66], [2.35, 1.88, 5.82], [6.76, 7.78, 3.11], [6.67, 1.66, 6.21], [7.96, 3.47, 8.48], [8.27, 1.96, 8.37], [5.32, 8.14, 6.03], [8.53, 7.31, 8.14]], "N": [[7.56, 5.78, 5.97], [2.33, 0.15, 1.89], [0.93, 6.52, 5.45], [8.12, 1.38, 3.95], [6.45, 5.88, 8.19], [1.4, 2.59, 1.76]]}}, "density": {"method": "It's an input.", "g_per_cm3": 2.74}, "pressure": {"method": "The static pressure at that density, in r²SCAN+rVV10 by our DFT code.", "known_error": "It was within 1.5 GPa of VASP's in 19 films. It depends on the quench, and isn't a prediction of a deposited film's stress.", "gpa": 7.1}, "thermal_conductivity": {"method": "Calculated by the harmonic theory of Allen and Feldman, in r²SCAN+rVV10 without spin, by our plane-wave PAW DFT code. That relaxed the cell's atoms again at its volume, to 0.003 eV/Å, and found its force constants by perturbation theory, at 500 eV and the k-point (¼, ¼, ¼). They were interpolated to 4×4×4 wavevectors. The long-ranged forces of the Born charges are left out in this cell, where the filled and empty levels at that k-point, which may be a defect's, lie within 0.5 eV, and the levels there are smeared by 0.05 eV. A mode's diffusivity sums its couplings to the others by the heat flux, and we gave that sum's delta function a Gaussian's standard deviation of 2.5 meV, which is four spacings of the lower half of the modes. The modes have Bose–Einstein statistics, and the structure is frozen at every temperature. Anharmonicity, the long free paths of sound waves, any electrons' heat and a film's interfaces are left out.", "known_error": "It failed its check, and can read far too low. For 17 films of silicon nitride, silicon and carbon at room temperature, it gave a median 0.7 of the measured value, and 0.4 to 1.0 for eight in ten. It told them apart no better than one constant does. Hydrogenated silicon came out at a third of the measured value, and a bulk diamond-like carbon at under a tenth. Three carbon films read 0.8 to 1.5 at room temperature, and 0.4 to 0.9 at 100 K.", "cautions": ["Some of these results are doubtful; see the notes after them."], "at_300_k_w_per_m_k": 1.99, "along_x_y_and_z_at_300_k_w_per_m_k": [2.33, 1.96, 1.69], "by_temperature_w_per_m_k": {"100 K": 0.467, "150 K": 0.888, "200 K": 1.31, "250 K": 1.68, "300 K": 1.99, "400 K": 2.45, "500 K": 2.74, "600 K": 2.93}, "notes_on_the_results": {"cautions": ["In this cell, halving or doubling the Gaussian changes the value at 100 K by 31%."]}}, "run_times": ["r²SCAN+rVV10 relaxation, perturbation theory and Allen–Feldman sums in our DFT code (103 atoms): 301 s on 16 vCPUs (AMD EPYC)."]}